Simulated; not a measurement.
{"formula": "K2HfSnS4", "space_group": "P2/m", "property": "spin–orbit splittings at the band edges", "method": {"name": "r²SCAN with spin–orbit coupling", "program": "dft", "known_error": "In our tests on 11 semiconductors with no atom heavier than tellurium, r²SCAN's split-off energies were typically 5% under the measured ones (in Carrier and Wei, arXiv:cond-mat/0403409), while its gaps are usually too narrow, and its spin splittings have had only one test against measurement (Sakano et al., arXiv:1205.3005)."}, "notes": ["The bands, and so the gap, were made self-consistent with spin–orbit coupling, with no atom moved.", "The crystal has an inversion, which with time reversal keeps every level twofold, so no band's spins are split.", "Coordinates of k are in the reciprocal axes of the conventional cell."], "caution": "The crystal's structure or ground state is in some doubt; see the notes after the results.", "structure": {"cell": {"a": 7.085, "b": 3.894, "c": 7.448, "beta": 106.63}, "sites": [["K", "1a", 0, 0, 0], ["K", "1e", 0.5, 0.5, 0], ["Hf", "1f", 0, 0.5, 0.5], ["Sn", "1g", 0.5, 0, 0.5], ["S", "2m", 0.209, 0, 0.6949], ["S", "2n", 0.2339, 0.5, 0.2984]], "relaxed_in": "r²SCAN+rVV10", "starting_structure": "a calculated one from the Alexandria database"}, "values": {"r²SCAN_gap_without_the_coupling_eV": 0.18, "r²SCAN_gap_with_the_coupling_eV": 0.18, "valence_top_at": "zone-boundary point k = (0.5, 0, 0)", "conduction_bottom_at": "Γ", "valence_spin_splitting_meV": 0, "valence_spin_splitting_coefficient_α_eV_Å": 0, "conduction_spin_splitting_meV": 0, "conduction_spin_splitting_coefficient_α_eV_Å": 0}, "ground_state": {"method": "r²SCAN+rVV10", "program": "dft", "energy_above_hull_meV_per_atom": 23, "magnetic_order": "none"}, "notes_on_the_results": {"notes": ["Without the coupling, neither edge is a threefold level that lies clear of the other bands, so no split-off energy is given.", "The remaining notes are on the crystal's structure and ground state.", "In r²SCAN+rVV10, a gap as narrow as this crystal's is often half the real one, or less."]}, "run_times": {"this_property": ["r²SCAN single point, 2 runs (8 atoms): 13 s (50 k-points) and 24 s (200 k-points) on 4 vCPUs (Intel Xeon).", "r²SCAN single point with band energies (8 atoms, 120 k-points, bands at 184 k-points): 11 s on 16 vCPUs (Intel Xeon).", "r²SCAN single point with band energies (8 atoms, 120 k-points, bands at 27 k-points): 22 s on 4 vCPUs (Intel Xeon).", "r²SCAN+SOC single point with band energies (8 atoms, 72 k-points, with a search for the band edges over many further k-points): 12 s on 16 vCPUs (Intel Xeon).", "Together these used 10 vCPU-minutes."]}}